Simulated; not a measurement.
{"formula": "Sr3MnHf2O9", "space_group": "P-3m1", "property": "altermagnetism and spin splitting", "method": {"name": "r²SCAN+U (U = 1.7 eV on Mn)", "program": "dft", "known_error": "Its classing of a given order agreed with a second analysis for all 137 antiferromagnets in our tests, so it is as sure as the calculated order and structure."}, "notes": ["These values belong to the calculated collinear order, which may well not be the real one, and another order would have others.", "The values leave out spin–orbit coupling.", "The remaining notes are on the crystal's structure and ground state.", "In our tests on oxides, the gap in r²SCAN with a U missed measured ones by 0.5 eV on average, and was about as often too wide as too narrow.", "r²SCAN+U can choose the wrong magnetic order, or give one to a crystal that really has none."], "values": {"is_altermagnet": false, "largest_spin_moment_within_a_sphere_μB": 2.59}, "structure": {"cell": {"a": 5.658, "c": 6.942}, "sites": [["Sr", "1a", 0, 0, 0], ["Sr", "2d", "1/3", "2/3", 0.3374], ["Mn", "1b", 0, 0, 0.5], ["Hf", "2d", "1/3", "2/3", 0.8236], ["O", "3e", 0.5, 0, 0], ["O", "6i", 0.1594, 0.8406, 0.6571]], "relaxed_in": "r²SCAN+U (U = 1.7 eV on Mn)", "starting_structure": "a calculated one from the Alexandria database"}, "ground_state": {"method": "r²SCAN+U", "program": "dft", "energy_above_hull_meV_per_atom": 18, "magnetic_order": "antiferromagnetic"}, "notes_on_the_results": {"notes": ["In the calculated order, spins are opposed in 2/3 of the Mn–Mn pairs at 5.66 Å and in none at 6.94 Å. The real crystal's pattern can be another.", "It isn't an altermagnet, since a translation takes one spin's atoms to the other's, which makes the two spins' bands the same at every k-point. None of the orders that were searched is one."]}}